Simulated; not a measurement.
{"formula": "YCrO4", "space_group": "I4_1/amd", "property": "the elastic constants, and the bulk, shear and Young's moduli, in a hybrid", "method": {"name": "small strains in a hybrid, starting from the crystal as relaxed in r²SCAN0", "program": "dft", "run_in": "r²SCAN0", "as_run": ["The DFT code strained the relaxed crystal in r²SCAN0. Its stresses aren't corrected for its coarse k-mesh, since we make no such correction for a magnetic insulator."], "in_general": "The crystal is strained slightly along each independent direction, in the hybrid that relaxed it and its own magnetic order. Each cell's atoms are relaxed on a coarse k-mesh, and r²SCAN's change of stress on a fine one corrects for that, except in a magnetic or correlated insulator, or where a strain nearly closes r²SCAN's gap. The moduli are Hill's means at 0 K. The DFT code relaxes the crystal and each strained cell's atoms, and gives the stresses. Our own scripts combine them and fit the constants."}, "notes": ["The DFT code strained the relaxed crystal in r²SCAN0. Its stresses aren't corrected for its coarse k-mesh, since we make no such correction for a magnetic insulator."], "caution": "Some of these results are doubtful; see the notes after them.", "values": {"bulk_modulus_in_GPa": 144, "shear_modulus_in_GPa": 54, "Young's_modulus_in_GPa": 145}, "structure": {"origin_choice": 2, "cell": {"a": 7.073, "c": 6.205}, "sites": [["Y", "4a", 0, 0.75, 0.125], ["Cr", "4b", 0, 0.25, 0.375], ["O", "16h", 0, 0.0682, 0.2023]], "relaxed_in": "r²SCAN0", "starting_structure": "a measured one from the Crystallography Open Database"}, "notes_on_the_results": {"notes": ["Elastic constants in GPa (atoms relaxed under strains of about 1%, x along a and y in the plane of a and b, averaged over magnetic domains): C₁₁ = 243, C₁₂ = 60.6, C₁₃ = 93.8, C₃₃ = 347, C₄₄ = 55.5, C₆₆ = 17.5.", "A polycrystal, by Hill's mean: bulk modulus 144 GPa, shear modulus 54.2 GPa, Young's modulus 145 GPa, Poisson's ratio 0.33. The crystal is so anisotropic that the mean is only a rough guide, since Reuss's and Voigt's bounds put the shear modulus between 43.7 and 64.7 GPa."]}, "run_times": {"this_calculation": ["r²SCAN0 relaxation in a fixed cell for the elastic constants, 9 runs (24 atoms, 30 k-points, spin-polarised): from 25 min (7 steps) to 2.2 h (8 steps) on 16 vCPUs, summing to 10 h."]}}